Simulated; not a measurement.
{"formula": "NbFe4In", "space_group": "F-43m", "property": "orbital make-up of the electronic states", "method": {"name": "r²SCAN, with Löwdin's projections of the states", "program": "our DFT code", "known_error": "In our tests on 61 crystals, our DFT code and VASP agreed within 0.05 eV on a centre and 1 point on a share nine times in ten, but another choice of orbitals often changes a share by 10 to 60% of itself, and typically moves a centre by 0.1 eV, or by 0.3 for an early metal's d and 0.7 for a metal's p."}, "notes": ["Our DFT code projects the states on free atoms' orbitals, made orthogonal by Löwdin's method, and our own script averages over energy, so counts and shares are approximate.", "A shell's centre is the mean energy of the middle 80% of its filled states, over all its element's atoms, and its marks are the means around their 10% and 90% points. Its count includes its share of the bonds, so a formally empty shell has one too.", "Energies are from the Fermi level, and states are counted down to −12 eV, or −17 for Nb 4d, In 5s and In 5p. A shell may have gaps between its marks, so its centre is a mean and needn't be a level. Weight in a distant band can pull a mark far out, and the centre too.", "Densities of states are of both spins, and are converged to about 5%, except beside narrow peaks and in dips. Those at the Fermi level are averaged over about 0.1 eV, so beside a steep edge they take in its tail.", "The rest of the states lies in shells that aren't named, such as most elements' outer s, or in no orbital, as between the atoms. Most metals' empty p shells aren't projected on, so their neighbours' counts and shares take in part of that weight.", "These states are calculated without spin–orbit coupling, which would split In 5p.", "The remaining notes are on the crystal's structure and ground state.", "r²SCAN puts the magnetic metals Cr, Fe and Co too low in energy beside many of their compounds, so one that has been made can seem unstable, most of all where that element is among its competing phases.", "r²SCAN can give a metal moments that are too large, or that the real one lacks, and can choose the wrong order."], "structure": {"cell": {"a": 6.946}, "sites": [["Nb", "4a", 0, 0, 0], ["Fe", "16e", 0.6252, 0.6252, 0.6252], ["In", "4c", 0.25, 0.25, 0.25]], "relaxed_in": "r²SCAN", "starting_structure": "a calculated one from the Alexandria database"}, "values": {"filled_shells": {"Nb 4d": {"electrons_per_atom": 4.4, "centre_eV": -2.59, "lower_mark_eV": -5.1, "upper_mark_eV": -0.7}, "Fe 3d": {"electrons_per_atom": 6.8, "centre_eV": -2.54, "lower_mark_eV": -4.4, "upper_mark_eV": -0.8}, "In 5s": {"electrons_per_atom": 1.2, "centre_eV": -7.0, "lower_mark_eV": -8.6, "upper_mark_eV": -2.8}, "In 5p": {"electrons_per_atom": 2.7, "centre_eV": -3.63, "lower_mark_eV": -6.0, "upper_mark_eV": -0.9}}, "states_at_the_fermi_level_per_eV_per_atom": 0.43, "mean_states_per_eV_per_atom_in_ranges_from_the_fermi_level": {"−1.5 to 0 eV": 0.97, "−0.3 to 0 eV": 0.51, "0 to 0.3 eV": 0.7, "0 to 1.5 eV": 0.76}, "shares_at_the_fermi_level_percent": {"Fe 3d": 51, "Nb 4d": 22, "In 5p": 12, "In 5s": 1, "the rest": 14}, "states_at_the_fermi_level_per_eV_per_atom_of_its_element": {"Nb 4d": 0.58, "Fe 3d": 0.33, "In 5s": 0.021, "In 5p": 0.31}}, "ground_state": {"method": "r²SCAN", "program": "our DFT code", "energy_above_hull_meV_per_atom": 25, "magnetic_order": "ferrimagnetic"}, "notes_on_the_results": {"notes": ["Within 1.5 eV of the Fermi level the density of states, per eV and atom and averaged over about 0.1 eV, is highest (1.54) at +1.15 eV. Within 1.5 eV of the Fermi level it is lowest (0.33) at +0.55 eV."]}, "run_times": {"this_property": ["Our DFT code, r²SCAN single point with density of states (6 atoms, 9×9×9 k-mesh, 16×16×16 k-mesh for the density of states, spin-polarised): 68 s on 4 vCPUs (AMD EPYC)."]}}